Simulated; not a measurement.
{"material": "Hf₂Cu on GaN(000-1)", "family": "contacts to nitride semiconductors", "design": {"semiconductor": "GaN", "face": "(000-1)", "contact": "Hf2Cu"}, "name": "Hf₂Cu on GaN(000-1)", "semiconductor": "GaN", "semiconductor_face": "(000-1)", "contact": "Hf2Cu", "contact_structure": "relaxed from COD 1524980", "contact_space_group": "I4/mmm", "spin": "none, so any magnetic order is left out", "terminating_element": null, "segregated_element": null, "method": "Periodic cells of alternating semiconductor and contact, each with two interfaces and its own orientation of the contact, which takes the strain. The learned potential PET-MAD chose each cell's endings and arrangement. Our DFT code then relaxed all but the semiconductor's middle in r²SCAN (PAW, 480 eV). A barrier joins r²SCAN's Fermi level to the bulk's HSE06 band edges through the electrostatic potential in that middle, with spin–orbit coupling in the valence edge. It is the named face's, and the interface energy is the mean of that face's and the opposite one's. The interface energy is against the bulk semiconductor and the strained contact, whose strain energy is the learned potential's, at the chemical potentials given, which are in the middle of any range that is left free, and against the pure element for any added atoms. That with no reservoir has each cell at the potentials that favour it least, of those that the two crystals allow. A relaxation has settled once its forces are under 0.12 eV/Å and the next step promises under 0.03 eV, or once they are under 0.35 eV/Å and two steps have gained under 0.03 eV.", "check_against_measurements": {"summary": "This method failed its comparison with measurements on such contacts. Against published electron barriers of 13 contacts on GaN and AlN, it was 1.16 eV off (root mean square), though studies of n-type and p-type layers differ by more than that among themselves. Within one study, the difference between two contacts was 1.00 eV off, which is worse than the 0.42 eV of predicting none. AlGaN₂, BN, most compounds and interface energies are unchecked. That comparison came before the search was made to favour stoichiometric faces, and a rerun of most of its cases was still worse than predicting none. The calculated gaps of GaN and AlN are 3.15 and 5.61 eV, against a measured 3.43 (Liu et al., MRS Proceedings) and 6.02 (Physical Review B 82, 075208, 2010). So these values are this method's, and aren't known to be a real contact's.", "properties": {}}, "notes": ["on this polar face the barrier is rough, as the potential's slope in the semiconductor's middle is followed in a straight line to the face", "every interface is clean and at 0 K; the search lets the outer 3 to 4 Å of each crystal mix, which for a reactive metal can take up most or all of the contact, as that may be only 11 Å thick", "the search is short and can miss the lowest arrangement, and the barriers have no image lowering or band bending", "the k-mesh is shifted to leave out the zone's centre, so states at a band's very edge aren't sampled; a negative barrier means that the Fermi level lies in the band, and its size is rough", "VASP supplied the band edges' small steps from the k-mesh to the true extrema, and the spin–orbit shift", "in choosing the cells, any more or less N than a stoichiometric face has was priced at whichever end of the semiconductor's range of chemical potentials favours it least", "the search could add or remove outer atoms, so the element that meets the contact needn't be the one that usually ends this face"], "caution": "Some of these results are doubtful; see the notes after them.", "electron_barrier_eV": -0.1, "hole_barrier_eV": 3.26, "hse06_band_gap_eV": 3.15, "interface_energy_J_per_m2": -1.1, "interface_energy_with_no_reservoir_J_per_m2": -0.38, "values_are": "means over the cells", "cells_without_a_result": 0, "barrier_standard_error_eV": 0.27, "barrier_standard_error_is": "from the 0.27 eV by which such a contact's cells usually scatter", "chemical_potentials_against_the_elements_eV": {"Ga": -0.65, "N": -0.65, "Hf": -0.12, "Cu": -0.23}, "cells": [{"contact_face": "(101)", "contact_strains_percent": [0.9, -4.6], "area_angstrom2": 70.4, "formula": "Cu16Ga64Hf42N72", "electron_barrier_eV": -0.1, "hole_barrier_eV": 3.26, "interface_energy_J_per_m2": -1.1, "rough_electron_barrier_at_the_opposite_face_eV": 0.7, "depth_of_the_deepest_atom_whose_bonding_differs_from_the_bulks_angstrom": 5.2, "k_mesh": [4, 2, 1], "largest_force_eV_per_angstrom": 0.16, "relaxation_settled": true, "thickest_mixed_layer_angstrom": 2.5, "contact_atoms": 58, "contact_atoms_over_3.6_angstrom_from_the_semiconductors": 27, "structure_from_the_learned_potential": {"lattice_angstrom": [[6.377, 0.0, 0.0], [0.0, 11.045, 0.0], [-0.085, -5.531, 37.091]], "species": ["Hf", "Hf", "Hf", "Hf", "Cu", "Cu", "Cu", "Cu", "Hf", "Hf", "Hf", "Hf", "N", "N", "N", "Hf", "N", "Hf", "Hf", "Hf", "N", "N", "N", "N", "Hf", "Hf", "N", "N", "Ga", "Ga", "Ga", "N", "N", "N", "Ga", "N", "N", "N", "Ga", "Ga", "Ga", "Ga", "Ga", "Ga", "Ga", "Ga", "Ga", "Ga", "Ga", "Ga", "N", "N", "N", "N", "N", "N", "N", "N", "Ga", "Ga", "Ga", "Ga", "Ga", "Ga", "Ga", "Ga", "N", "N", "N", "N", "N", "N", "N", "N", "Ga", "Ga", "Ga", "Ga", "Ga", "Ga", "Ga", "Ga", "N", "N", "N", "N", "N", "N", "N", "N", "Ga", "Ga", "Ga", "Ga", "Ga", "Ga", "Ga", "Ga", "N", "N", "N", "N", "N", "N", "N", "N", "Ga", "Ga", "Ga", "Ga", "Ga", "Ga", "Ga", "Ga", "N", "N", "N", "N", "N", "N", "N", "N", "Ga", "Ga", "Ga", "Ga", "Ga", "Ga", "Ga", "Ga", "N", "N", "N", "N", "N", "N", "N", "N", "Ga", "Ga", "Ga", "Ga", "Ga", "Ga", "Ga", "Ga", "N", "N", "N", "N", "N", "N", "Hf", "Hf", "Hf", "Hf", "Hf", "Hf", "Hf", "Hf", "N", "Cu", "Cu", "Cu", "Cu", "N", "Hf", "Hf", "Hf", "Hf", "Hf", "Hf", "Hf", "Hf", "Cu", "Cu", "Cu", "Cu", "Hf", "Hf", "Hf", "Hf", "Hf", "Hf", "Hf", "Hf", "Cu", "Cu", "Cu", "Cu", "Hf", "Hf", "Hf", "Hf"], "cartesian_positions_angstrom": [[4.882, 4.064, -14.746], [6.47, 9.664, -14.811], [1.681, 4.084, -14.657], [3.29, 9.663, -14.741], [6.348, 5.929, -13.515], [1.628, 0.766, -13.738], [4.925, 0.622, -13.715], [3.414, 5.868, -13.573], [6.394, 2.75, -12.503], [1.755, 8.112, -12.632], [3.315, 2.702, -12.466], [4.795, 8.111, -12.517], [4.817, 1.316, -11.774], [3.294, 6.717, -11.734], [1.709, 1.348, -11.72], [1.721, 5.242, -11.385], [6.53, 6.842, -11.576], [4.85, 5.259, -11.063], [3.262, 10.793, -11.435], [6.42, 11.006, -11.246], [1.498, 9.501, -11.122], [6.546, 3.905, -10.328], [4.893, 9.384, -10.708], [3.191, 3.926, -10.335], [1.568, 2.436, -9.903], [6.58, 8.217, -10.001], [6.666, 0.768, -9.278], [3.344, 0.209, -9.21], [3.684, 9.224, -8.93], [4.924, 1.185, -8.662], [3.313, 3.93, -8.222], [1.953, 8.25, -8.871], [5.039, 8.457, -7.684], [1.703, 2.865, -7.708], [1.891, 0.474, -7.824], [4.844, 2.848, -7.659], [3.325, 5.682, -7.438], [6.51, 5.659, -7.43], [1.745, 6.792, -7.624], [6.415, 3.909, -8.158], [4.915, 6.485, -8.342], [0.566, 9.242, -7.401], [0.015, 5.535, -5.479], [1.584, 8.228, -5.435], [0.02, -0.022, -5.508], [1.613, 2.776, -5.59], [3.264, 5.513, -5.471], [4.76, 8.325, -5.571], [3.111, 0.024, -5.61], [4.803, 2.732, -5.601], [4.815, 6.491, -4.889], [6.332, 9.194, -4.813], [4.766, 0.899, -4.97], [6.38, 3.668, -4.947], [1.638, 6.373, -4.828], [3.175, 9.226, -4.907], [1.553, 0.969, -4.852], [3.221, 3.653, -4.937], [4.783, 6.443, -2.917], [6.377, 9.204, -2.917], [4.783, 0.92, -2.917], [6.377, 3.682, -2.917], [1.594, 6.443, -2.917], [3.188, 9.204, -2.917], [1.594, 0.92, -2.917], [3.188, 3.682, -2.917], [0.0, 5.522, -2.277], [1.594, 8.284, -2.277], [0.0, 0.0, -2.277], [1.594, 2.761, -2.277], [3.188, 5.522, -2.277], [4.783, 8.284, -2.277], [3.188, 0.0, -2.277], [4.783, 2.761, -2.277], [0.0, 5.522, -0.32], [1.594, 8.284, -0.32], [0.0, 0.0, -0.32], [1.594, 2.761, -0.32], [3.188, 5.522, -0.32], [4.783, 8.284, -0.32], [3.188, 0.0, -0.32], [4.783, 2.761, -0.32], [4.783, 6.443, 0.32], [6.377, 9.204, 0.32], [4.783, 0.92, 0.32], [6.377, 3.682, 0.32], [1.594, 6.443, 0.32], [3.188, 9.204, 0.32], [1.594, 0.92, 0.32], [3.188, 3.682, 0.32], [4.783, 6.443, 2.277], [6.377, 9.204, 2.277], [4.783, 0.92, 2.277], [6.377, 3.682, 2.277], [1.594, 6.443, 2.277], [3.188, 9.204, 2.277], [1.594, 0.92, 2.277], [3.188, 3.682, 2.277], [0.0, 5.522, 2.917], [1.594, 8.284, 2.917], [0.0, 0.0, 2.917], [1.594, 2.761, 2.917], [3.188, 5.522, 2.917], [4.783, 8.284, 2.917], [3.188, 0.0, 2.917], [4.783, 2.761, 2.917], [0.001, 5.521, 4.854], [1.595, 8.286, 4.851], [0.002, 0.002, 4.848], [1.594, 2.772, 4.854], [3.188, 5.524, 4.857], [4.784, 8.288, 4.85], [3.189, -0.002, 4.849], [4.786, 2.772, 4.854], [4.786, 6.446, 5.506], [6.378, 9.209, 5.517], [4.783, 0.927, 5.506], [6.377, 3.682, 5.551], [1.59, 6.445, 5.511], [3.188, 9.204, 5.523], [1.595, 0.928, 5.506], [3.189, 3.678, 5.536], [1.597, 0.932, 7.416], [4.781, 0.931, 7.415], [4.793, 6.451, 7.428], [0.002, 9.202, 7.44], [1.581, 6.446, 7.436], [3.187, 9.191, 7.451], [3.19, 3.688, 7.468], [0.0, 3.696, 7.491], [3.188, 5.534, 8.056], [3.189, 0.008, 8.079], [0.001, 0.017, 8.078], [4.788, 8.297, 8.115], [6.373, 5.529, 8.134], [1.587, 8.291, 8.122], [1.599, 2.755, 8.161], [4.779, 2.753, 8.161], [3.224, 5.758, 9.959], [0.004, 0.023, 9.956], [3.196, 11.03, 9.958], [4.846, 8.113, 10.04], [1.6, 2.627, 10.063], [4.787, 2.633, 10.065], [1.535, 8.086, 10.046], [6.323, 5.788, 10.083], [0.001, 9.334, 10.804], [3.202, 9.292, 10.809], [1.609, 0.803, 10.824], [4.779, 0.806, 10.828], [0.008, 3.206, 11.093], [3.19, 3.226, 11.127], [1.605, 4.482, 12.155], [4.77, 4.484, 12.155], [3.197, 7.354, 12.231], [1.591, 10.013, 12.229], [4.797, 10.016, 12.243], [0.012, 7.308, 12.476], [0.004, 1.648, 12.716], [3.194, 1.605, 12.722], [3.188, 5.495, 13.052], [1.586, 3.014, 14.4], [4.804, 3.013, 14.401], [3.183, 9.079, 14.316], [0.018, 9.208, 14.356], [0.013, 7.203, 14.596], [0.007, 5.183, 14.931], [3.196, 5.22, 15.05], [1.615, 0.104, 15.084], [4.777, 0.096, 15.093], [4.798, 7.738, 15.989], [0.007, 2.228, 16.402], [1.596, 7.73, 16.0], [3.199, 2.298, 16.393], [4.912, 4.413, 17.125], [0.013, 9.829, 16.96], [1.478, 4.415, 17.125], [3.19, 9.797, 16.947], [4.781, 0.652, 18.384], [0.006, 6.311, 18.292], [1.616, 0.655, 18.364], [3.2, 6.277, 18.178], [4.782, 8.702, 19.143], [0.013, 3.114, 19.298], [1.612, 8.698, 19.151], [3.197, 3.127, 19.286], [4.748, 5.2, 20.225], [0.046, 10.634, 20.384], [1.645, 5.211, 20.217], [3.158, 10.626, 20.405], [4.791, 1.664, 21.472], [0.005, 7.233, 21.334], [1.608, 1.66, 21.462], [3.195, 7.22, 21.338]]}, "structure_relaxed_in_r2scan": {"lattice_angstrom": [[6.377, 0.0, 0.0], [0.0, 11.045, 0.0], [-0.342, -5.573, 36.802]], "species": ["Hf", "Hf", "Hf", "Hf", "Cu", "Cu", "Cu", "Cu", "Hf", "Hf", "Hf", "Hf", "N", "N", "N", "Hf", "N", "Hf", "Hf", "Hf", "N", "N", "N", "N", "Hf", "Hf", "N", "N", "Ga", "Ga", "Ga", "N", "N", "N", "Ga", "N", "N", "N", "Ga", "Ga", "Ga", "Ga", "Ga", "Ga", "Ga", "Ga", "Ga", "Ga", "Ga", "Ga", "N", "N", "N", "N", "N", "N", "N", "N", "Ga", "Ga", "Ga", "Ga", "Ga", "Ga", "Ga", "Ga", "N", "N", "N", "N", "N", "N", "N", "N", "Ga", "Ga", "Ga", "Ga", "Ga", "Ga", "Ga", "Ga", "N", "N", "N", "N", "N", "N", "N", "N", "Ga", "Ga", "Ga", "Ga", "Ga", "Ga", "Ga", "Ga", "N", "N", "N", "N", "N", "N", "N", "N", "Ga", "Ga", "Ga", "Ga", "Ga", "Ga", "Ga", "Ga", "N", "N", "N", "N", "N", "N", "N", "N", "Ga", "Ga", "Ga", "Ga", "Ga", "Ga", "Ga", "Ga", "N", "N", "N", "N", "N", "N", "N", "N", "Ga", "Ga", "Ga", "Ga", "Ga", "Ga", "Ga", "Ga", "N", "N", "N", "N", "N", "N", "Hf", "Hf", "Hf", "Hf", "Hf", "Hf", "Hf", "Hf", "N", "Cu", "Cu", "Cu", "Cu", "N", "Hf", "Hf", "Hf", "Hf", "Hf", "Hf", "Hf", "Hf", "Cu", "Cu", "Cu", "Cu", "Hf", "Hf", "Hf", "Hf", "Hf", "Hf", "Hf", "Hf", "Cu", "Cu", "Cu", "Cu", "Hf", "Hf", "Hf", "Hf"], "cartesian_positions_angstrom": [[5.128, 3.976, -14.384], [6.737, 9.497, -14.422], [1.92, 3.963, -14.385], [3.537, 9.505, -14.417], [6.718, 5.905, -13.303], [1.939, 0.575, -13.502], [5.138, 0.512, -13.542], [3.521, 5.861, -13.426], [6.648, 2.554, -12.253], [2.022, 7.989, -12.268], [3.581, 2.517, -12.236], [5.091, 7.982, -12.278], [5.138, 1.071, -11.568], [3.53, 6.519, -11.535], [1.96, 1.115, -11.555], [1.918, 5.139, -11.073], [6.701, 6.66, -11.346], [5.076, 5.11, -11.017], [3.606, 10.603, -11.203], [6.74, 10.69, -11.196], [1.977, 9.142, -10.417], [6.747, 3.651, -10.163], [5.231, 9.222, -10.545], [3.396, 3.659, -10.173], [1.841, 2.18, -9.777], [6.708, 8.023, -9.682], [6.868, 0.395, -9.017], [3.487, 0.242, -9.045], [3.198, 9.156, -8.629], [5.123, 1.061, -8.523], [3.478, 3.75, -8.155], [1.533, 8.525, -7.619], [4.855, 8.445, -7.672], [1.831, 2.709, -7.558], [2.13, 0.562, -7.641], [4.993, 2.712, -7.53], [3.374, 5.516, -7.404], [6.53, 5.483, -7.375], [1.781, 6.202, -8.281], [6.524, 3.74, -8.15], [4.928, 6.328, -8.306], [-0.012, 9.872, -7.589], [0.05, 5.526, -5.483], [1.614, 8.289, -5.605], [-0.063, -0.022, -5.464], [1.64, 2.766, -5.533], [3.246, 5.523, -5.489], [4.776, 8.291, -5.61], [3.09, 0.003, -5.498], [4.836, 2.73, -5.535], [4.823, 6.467, -4.878], [6.383, 9.142, -4.85], [4.718, 0.912, -4.867], [6.412, 3.667, -4.879], [1.648, 6.464, -4.88], [3.192, 9.2, -4.901], [1.505, 0.959, -4.808], [3.237, 3.664, -4.888], [4.783, 6.443, -2.917], [6.377, 9.204, -2.917], [4.783, 0.92, -2.917], [6.377, 3.682, -2.917], [1.594, 6.443, -2.917], [3.188, 9.204, -2.917], [1.594, 0.92, -2.917], [3.188, 3.682, -2.917], [0.0, 5.522, -2.277], [1.594, 8.284, -2.277], [0.0, 0.0, -2.277], [1.594, 2.761, -2.277], [3.188, 5.522, -2.277], [4.783, 8.284, -2.277], [3.188, 0.0, -2.277], [4.783, 2.761, -2.277], [0.0, 5.522, -0.32], [1.594, 8.284, -0.32], [0.0, 0.0, -0.32], [1.594, 2.761, -0.32], [3.188, 5.522, -0.32], [4.783, 8.284, -0.32], [3.188, 0.0, -0.32], [4.783, 2.761, -0.32], [4.783, 6.443, 0.32], [6.377, 9.204, 0.32], [4.783, 0.92, 0.32], [6.377, 3.682, 0.32], [1.594, 6.443, 0.32], [3.188, 9.204, 0.32], [1.594, 0.92, 0.32], [3.188, 3.682, 0.32], [4.783, 6.443, 2.277], [6.377, 9.204, 2.277], [4.783, 0.92, 2.277], [6.377, 3.682, 2.277], [1.594, 6.443, 2.277], [3.188, 9.204, 2.277], [1.594, 0.92, 2.277], [3.188, 3.682, 2.277], [0.0, 5.522, 2.917], [1.594, 8.284, 2.917], [0.0, 0.0, 2.917], [1.594, 2.761, 2.917], [3.188, 5.522, 2.917], [4.783, 8.284, 2.917], [3.188, 0.0, 2.917], [4.783, 2.761, 2.917], [0.0, 5.52, 4.866], [1.595, 8.29, 4.865], [0.001, -0.003, 4.864], [1.593, 2.767, 4.868], [3.188, 5.522, 4.869], [4.782, 8.29, 4.865], [3.188, -0.005, 4.866], [4.784, 2.767, 4.868], [4.785, 6.448, 5.488], [6.377, 9.207, 5.514], [4.783, 0.924, 5.5], [6.377, 3.68, 5.538], [1.591, 6.448, 5.49], [3.189, 9.204, 5.522], [1.595, 0.925, 5.5], [3.189, 3.676, 5.525], [1.597, 0.922, 7.435], [4.782, 0.922, 7.435], [4.789, 6.45, 7.431], [0.001, 9.192, 7.47], [1.587, 6.449, 7.433], [3.189, 9.184, 7.486], [3.189, 3.686, 7.483], [0.001, 3.691, 7.504], [3.188, 5.533, 8.031], [3.19, 0.006, 8.073], [0.001, 0.01, 8.069], [4.789, 8.285, 8.114], [6.375, 5.534, 8.085], [1.589, 8.284, 8.115], [1.599, 2.745, 8.146], [4.78, 2.746, 8.147], [3.19, 5.686, 9.977], [0.002, -0.002, 9.988], [3.191, 11.026, 9.995], [4.839, 8.038, 10.076], [1.605, 2.649, 10.084], [4.777, 2.65, 10.084], [1.539, 8.032, 10.077], [6.368, 5.719, 10.067], [0.001, 9.323, 10.803], [3.194, 9.292, 10.794], [1.598, 0.802, 10.809], [4.783, 0.802, 10.811], [0.004, 3.152, 11.134], [3.191, 3.148, 11.182], [1.603, 4.502, 12.139], [4.778, 4.497, 12.143], [3.19, 7.348, 12.209], [1.611, 9.948, 12.29], [4.769, 9.949, 12.297], [0.004, 7.294, 12.416], [0.002, 1.64, 12.691], [3.191, 1.569, 12.729], [3.193, 5.491, 13.09], [1.562, 2.974, 14.416], [4.821, 2.975, 14.42], [3.184, 9.011, 14.336], [0.01, 9.15, 14.37], [-0.0, 7.135, 14.615], [0.003, 5.144, 14.93], [3.19, 5.204, 15.058], [1.602, 0.108, 15.121], [4.781, 0.106, 15.123], [4.797, 7.723, 16.082], [0.005, 2.233, 16.476], [1.581, 7.719, 16.089], [3.19, 2.278, 16.446], [4.892, 4.378, 17.091], [0.003, 9.859, 16.966], [1.487, 4.385, 17.102], [3.187, 9.835, 16.943], [4.775, 0.632, 18.42], [-0.008, 6.218, 18.375], [1.61, 0.631, 18.425], [3.188, 6.202, 18.265], [4.775, 8.63, 19.16], [0.009, 3.084, 19.344], [1.592, 8.624, 19.165], [3.194, 3.1, 19.327], [4.789, 5.096, 20.481], [0.002, 10.471, 20.429], [1.6, 5.106, 20.42], [3.18, 10.477, 20.536], [4.786, 1.56, 21.411], [-0.003, 7.164, 21.324], [1.598, 1.553, 21.419], [3.19, 7.162, 21.301]]}}], "notes_on_the_results": {"notes": ["in cell 1 the two interfaces together hold much more N than the semiconductor's formula gives, as the search could add and remove atoms; a real contact with less N to draw on could have another barrier", "at electron barriers under 0.29 eV the Fermi level is inside r²SCAN's own conduction band, whose electrons may hold the barrier up", "in its cell the two crystals have mixed, so the interface isn't abrupt: the barrier there is that of the mixed layer found, and not of the contact's own crystal and face, and the interface energy includes the heat of that reaction, as far as this thin cell and short search let it go", "the search could add or remove atoms at the chemical potentials given, as if from a reservoir, and the interface energy includes what that gained; had the two crystals been their only source, with pure elements left over, the same cells would give −0.38 J/m², or less if those elements reacted in turn"]}, "run_times": ["structure search with the learned potential PET-MAD (194 atoms): 609 s on 16 vCPUs (Intel Xeon).", "r²SCAN relaxation in our DFT code (194 atoms): 981 s on 16 vCPUs (AMD EPYC).", "r²SCAN single point in our DFT code (194 atoms): 1,084 s on 16 vCPUs (AMD EPYC)."]}